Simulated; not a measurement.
{"formula": "B4C", "space_group": "R-3m", "property": "sound speeds, the Debye temperature, and rough estimates of the thermal conductivity", "method": {"name": "Christoffel's equation for sound, starting from the crystal as relaxed in r²SCAN+D4", "program": "dft", "run_in": "r²SCAN+D4", "by_quantity": ["Debye temperature, longitudinal speed of sound, transverse speed of sound: r²SCAN+D4, from the elastic constants"], "in_general": "The elastic constants, from strained cells in the ground state's own method, give the speeds and the Debye temperature. Cahill's model gives the conductivity of a glass, and Slack's formula a rough one for the crystal, with no scattering calculated and the anharmonicity guessed from Poisson's ratio. In our test on 51 measured crystals, with r²SCAN's elastic constants, Slack's was typically off by a factor of 2.6, either way. The ground state's own program gives the stresses. Our own scripts fit the elastic constants to them, and apply the published formulas.", "caveats": ["This is the ideal B₁₂(CCC) structure that was first published. Real boron carbide has mostly B₁₁C icosahedra and C–B–C chains, and a model of that is calculated apart."]}, "values": {"longitudinal_sound_speed_of_a_polycrystal_in_km/s": 14.0, "shear_sound_speed_of_a_polycrystal_in_km/s": 8.7, "Debye_mean_of_the_sound_speeds_in_km/s": 9.56, "highest_sound_speed_in_any_direction_in_km/s": 14.87, "lowest_sound_speed_in_any_direction_in_km/s": 7.75, "acoustic_impedance_of_a_polycrystal_in_MRayl": 35.1, "Debye_temperature_from_the_elastic_constants_in_K": 1465, "least_lattice_thermal_conductivity_at_300_K_by_Cahill's_model_in_W/(m_K)": 1.87, "lattice_thermal_conductivity_at_300_K_by_Slack's_formula_in_W/(m_K)": 81.2}, "structure": {"cell": {"a": 5.62, "c": 12.048}, "sites": [["B", "18h", 0.1079, 0.8921, 0.3861], ["B", "18h", 0.1659, 0.8341, 0.1405], ["C", "3a", 0, 0, 0], ["C", "6c", 0, 0, 0.1099]], "relaxed_in": "r²SCAN+D4", "starting_structure": "a calculated one from the Materials Project"}, "notes_on_the_results": {"notes": ["Sound, from the elastic constants by the DFT code's r²SCAN+D4: in a polycrystal 14.00 km/s lengthwise and 8.70 in shear, from a bulk modulus of 238 GPa, a shear modulus of 190 GPa and a density of 2.51 g/cm³. Its acoustic impedance is 35.1 MRayl.", "The three waves' speeds in km/s are 14.52, 9.20 and 7.75 along a; 14.87, 7.90 and 7.90 along c. Over all directions they range from 7.75 to 14.87.", "Debye temperature: 1465 K, from a mean speed of 9.56 km/s, which is over the single crystal's directions and weights the slowest waves most.", "Cahill's model gives 1.87 W/(m K) at 300 K for the conductivity that its lattice would have as a glass, which is roughly the least that it could have.", "Slack's formula gives 81 W/(m K) at 300 K, for 15 atoms in the primitive cell and a Grüneisen parameter of 1.23, which is only guessed from Poisson's ratio, 0.18. No scattering of phonons was calculated.", "A scan of these strained cells with the program dftd4 found no sharp step in D4."]}, "run_times": {"this_calculation": ["r²SCAN+D4 relaxation in a fixed cell for the elastic constants, 4 runs (15 atoms, 175 k-points, 5 steps): 9 to 27 s each on 16 vCPUs (Intel Xeon), summing to 72 s.", "r²SCAN+D4 relaxation in a fixed cell for the elastic constants (15 atoms, 175 k-points, 2 steps): 15 s on 4 vCPUs (Intel Xeon).", "dftd4, D4 dispersion coefficients under strain (15 atoms): 2 s on 4 vCPUs (AMD EPYC).", "Together these used 20 vCPU-minutes."]}}